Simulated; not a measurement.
{"formula": "LuBiO3", "space_group": "C2/c", "property": "doping limits", "method": {"name": "r²SCAN supercells of the charged native defects, at one k-point, corrected for their size, and set against HSE06's band edges", "program": "VASP 6.6.1, with our DFT code for the band edges and the permittivity, and pydefect 0.10.1 for the correction", "known_error": "Where two crystals' limits differed by 0.75 eV or more, the one with the lower value had reached the higher measured carrier density in 26 of 26 p-type pairs, mostly against three oxides, and 36 of 47 n-type ones, and in wide gaps the limits can be too hopeful by 0.7 eV or more."}, "notes": ["The limits are from vacancies of Lu, Bi and O; interstitial Lu, Bi and O; the antisites O on Lu, O on Bi, Lu on O, Bi on O and Bi on Lu. Of the sites of O, only three were calculated. Net charges are in brackets, with any spin. With its electrons paired, each is taken at its usual charges, or, if it has none, at growing charges of both signs, up to one that is too great for it, and beyond 4 only as far as its ions' full charges lead. Unpaired electrons are tried where one of those states has a level for them. A listed state needn't be the defect's stable one anywhere in the gap, and at a high charge may include carriers that the host traps beside it. The supercell has 60 atoms, and its images lie 10.3 Å apart. There, at one mean-value k-point, away from Γ, VASP relaxed 123 defect structures with PBEsol, and then, with r²SCAN, each defect's best at each charge that it held. A relaxation stops, often at its first step in the second functional, once it is predicted to gain under 4 meV more in the first or 8 meV in the second, and that gain is counted. One that runs out of steps may have up to 50 meV left. The size correction (after Kumagai and Oba) uses a static permittivity of 14 to 41 by axis.", "A limit is the Fermi level at which the first of these native defects costs nothing, and says nothing of whether a dopant dissolves or is shallow.", "The remaining notes are on the crystal's structure and ground state.", "With spin–orbit coupling a gap in r²SCAN is usually too narrow, so it needn't be nearer the real one than the gap without."], "structure": {"cell": {"a": 10.25, "b": 6.096, "c": 10.459, "beta": 108.45}, "sites": [["Lu", "4c", 0.25, 0.25, 0], ["Lu", "4e", 0, 0.2497, 0.25], ["Bi", "8f", 0.1362, 0.1689, 0.6347], ["O", "8f", 0.0774, 0.1713, 0.0792], ["O", "8f", 0.1489, 0.0356, 0.8274], ["O", "8f", 0.1673, 0.4593, 0.368]], "relaxed_in": "r²SCAN", "starting_structure": "a calculated one from the Alexandria database"}, "values": {"host_band_gap_eV": 4.1, "p_type_limit_above_valence_band_eV": 1.45, "n_type_limit_below_conduction_band_eV": null, "growth_for_these_limits": "the best for each doping"}, "ground_state": {"method": "r²SCAN", "program": "our DFT code", "energy_above_hull_meV_per_atom": 31, "magnetic_order": "none"}, "notes_on_the_results": {"notes": ["Aligned by the mean electrostatic potential, HSE06's valence-band top lies 0.59 eV below r²SCAN's, and its conduction-band bottom 0.20 eV above r²SCAN's, whose gap is 3.32 eV with the supercell's settings. These values leave out spin–orbit coupling, which narrows the ground state's gap by 0.31 eV. The chemical potentials are bounded by the crystal's competing phases, calculated in our DFT code with r²SCAN at 0 K, and by O₂ at 1000 K and 1 bar, with free energies from CODATA and the NIST-JANAF tables. Any lower form of its own formula is ignored. These energies put the crystal 31 meV per atom above its competing phases of other formulas, so it is taken as level with them, which narrows the chemical potentials' range or fixes them.", "p-type limit: 1.45 eV, counted from the valence-band top into the gap. With the Fermi level there, Bi on Lu (2+) costs nothing. This is with chemical potentials, counted from the elements at 0 K, of −8.00 eV for Lu, −1.56 eV for Bi and −1.10 eV for O, in equilibrium with O₂ gas at 1000 K and 1 bar, solid Bi₂O₃ from the Materials Project and solid Lu₂O₃ from the Materials Project.", "In that growth, with the Fermi level at the valence-band top, the formation energies, in the order in which the donors would pin it, are −2.90 eV for Bi on Lu (2+), −2.36 eV for the O vacancy (2+), −1.04 eV for Bi on Lu (+, spin 1/2), −2.76 eV for Bi on Lu (3+, spin 1/2), −2.96 eV for Bi on O (5+), −0.87 eV for interstitial Bi (3+), −0.82 eV for Bi on O (4+, spin 1/2), 0.77 eV for Bi on O (3+), 1.30 eV for interstitial Bi (2+, spin 1/2), 0.69 eV for the O vacancy (+, spin 1/2), 3.16 eV for O on Lu (3+), 3.34 eV for Bi on O (2+, spin 1/2), 4.13 eV for O on Lu (2+, spin 1/2), 4.95 eV for O on Lu (+) and 5.62 eV for Bi on O (+). Where a defect costs more at a greater charge, by these energies it never takes that charge with the Fermi level in the gap. For interstitial Lu (3+), interstitial Bi (5+), a lower form of O on Lu (+), O on Lu (4+), O on Bi (+), Lu on O (+), Lu on O (3+), Lu on O (5+), a lower form of Bi on O (3+) and a lower form of Bi on O (5+) there is only a rough estimate from PBEsol, by which each would pin the Fermi level later. Bi on Lu (2+) has 6 O at 2.11 to 2.17 Å, where Lu had 6 O at 2.20 to 2.24 Å.", "n-type limit: not settled, since the whole cell rearranged around one form of O on Lu (5−), which might pin first. The structures that did settle put it at 1.07 eV or more, counted from the conduction-band bottom into the gap. With the Fermi level at that value, interstitial O (2−) costs nothing. This is with chemical potentials, counted from the elements at 0 K, of −6.44 eV for Lu, 0.00 eV for Bi and −2.14 eV for O, in equilibrium with elemental Bi, solid Bi₂O₃ from the Materials Project and solid Lu₂O₃ from the Materials Project.", "In that growth, with the Fermi level at the conduction-band bottom, the formation energies, in the order in which the acceptors would pin it, are −2.14 eV for interstitial O (2−), −2.97 eV for the Bi vacancy (3−), −2.19 eV for the Lu vacancy (3−), −1.74 eV for O on Lu (4−, spin 1/2), −1.17 eV for O on Lu (5−), −0.31 eV for O on Bi (3−), 0.49 eV for O on Lu (3−), 0.57 eV for interstitial O (−, spin 1/2), 1.33 eV for the Lu vacancy (2−, spin 1/2), 2.64 eV for Bi on O (3−), 2.16 eV for O on Bi (2−, spin 1/2), 2.70 eV for O on Lu (2−, spin 1/2), 4.08 eV for Bi on O (−), 4.96 eV for O on Bi (−) and 5.94 eV for O on Lu (−). Where a defect costs more at a greater charge, by these energies it never takes that charge with the Fermi level in the gap. For O on Bi (5−), Lu on O (−), Lu on O (3−), a lower form of Bi on O (3−) and Bi on O (2−) there is only a rough estimate from PBEsol, by which each would pin the Fermi level later. Interstitial O (2−) has 2 Bi at 2.18 to 2.39 Å, 2 Lu at 2.29 to 2.38 Å and 3 O at 2.51 to 2.65 Å, and 2 O atoms have moved 0.7 to 0.9 Å away from it.", "HSE06 often falls short in a gap this wide. DD-RSH-CAM, a hybrid whose exact exchange follows the crystal's screening in r²SCAN, puts the band edges 4.9 eV apart, by our DFT code and without spin–orbit coupling. In oxides that is often 0.5 eV or more too wide. With its edges in place of HSE06's, the same defects would give a p-type limit of 2.03 eV. In our tests on four oxides and nitrides, published n-type limits lay within about 0.2 eV of DD-RSH-CAM's, and three p-type ones between the two hybrids'.", "O on Bi (3+) and O on Bi (2+) are left out, since each doesn't hold that charge here, and takes electrons from the valence band or from distant atoms. Whether a defect holds a charge was tested only in PBEsol or r²SCAN, so a state that is left out might be held with the Fermi level between r²SCAN's band edge and HSE06's. One of the runs for O on Lu (3+) gave no usable energy, so a cheaper form may have been missed. A hole or an electron in a wide orbital that is made of a band's own states is taken to move with that band's edge from r²SCAN to HSE06. The formation energies above include that change, which is 0.59 eV for Bi on Lu (3+, spin 1/2) and 0.59 eV for the Lu vacancy (2−, spin 1/2).", "The remaining notes are on the crystal's structure and ground state.", "The crystal's relaxation began in space group Cc with 20 atoms in the primitive cell, and ended within 0.03 Å of the higher symmetry of space group C2/c.", "Without spin–orbit coupling, a wide gap in r²SCAN of an oxide of Bi is typically within about 10% of the measured edge of absorption."]}, "run_times": {"this_property": ["Our DFT code, r²SCAN single point (20 atoms, 32 k-points): 19 s on 4 vCPUs (Intel Xeon).", "Our DFT code, r²SCAN single point (20 atoms, 120 k-points): 14 s on 16 vCPUs (AMD EPYC).", "Our DFT code, HSE06 single point with band energies (20 atoms, 18 k-points, bands at 4 k-points): 99 s on 16 vCPUs (AMD EPYC).", "Our DFT code, r²SCAN single point with band energies (20 atoms, 64 k-points, bands at 4 k-points): 33 s on 4 vCPUs (Intel Xeon).", "Our DFT code, r²SCAN DFPT Γ-point phonons, permittivity and Born charges with their ground state (20 atoms, 32 k-points, further k-points of its own for the field's response): 71 s on 16 vCPUs (AMD EPYC).", "Our DFT code, r²SCAN DFPT Γ-point phonons with their ground state (20 atoms, 108 k-points): 2.6 min on 16 vCPUs (AMD EPYC).", "pydefect, finite-size charge corrections, 153 runs: 2 to 4 s each on 4 vCPUs, summing to 5.6 min.", "Our DFT code, r²SCAN DFPT permittivity and Born charges with their ground state (20 atoms, 32 k-points, further k-points of its own for the field's response): 62 s on 16 vCPUs (Intel Xeon).", "Our DFT code, RPA@r²SCAN dielectric matrix at one q-point with its ground state (20 atoms, 3 k-points, 1,293 empty bands, 150 eV screening cutoff): 41 s on 16 vCPUs (AMD EPYC).", "Our DFT code, DD-RSH-CAM single point (20 atoms, 18 k-points): 2.0 min on 16 vCPUs (Intel Xeon).", "Our DFT code, DD-RSH-CAM's screened stand-in single point with band energies (20 atoms, 18 k-points, bands at 4 k-points): 1.9 min on 16 vCPUs (AMD EPYC).", "Its runs, timed or not, include those on the perfect crystal, and any on an element, but not those behind its hull of competing phases."]}}